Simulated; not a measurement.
{"material": "RuAl(110) on Ta-ended TaN(10−12) (tungsten carbide structure)", "family": "metal films on ceramics with which they would react", "design": {"metal": "RuAl(110)", "substrate": "theta-TaN(10-12):Ta"}, "interface": "RuAl(110) on Ta-ended TaN(10−12) (tungsten carbide structure)", "metal_structure": "caesium chloride", "model": "A clean film on a clean face, at 0 K. It is strained to a common cell with at least six of its atoms to a layer, and never to a smaller one or a multiple of that, even where the two lattices match, so it usually meets the face at many different sites. The work of adhesion is the work to part them, or twice the metal's surface energy if that is less. The contact angle follows from it by the Young–Dupré equation.", "method": "r²SCAN+rVV10 with PAW at 450 eV, in the DFT code. The learned potential PET-MAD searched for the face's reconstruction and the film's placing, and DFT relaxed the lowest that it found, with the ceramic's lower half held and the film's outer layers rigid. There is no dipole correction. Each material's crystal and surface energy, and an insulator's band edges, were calculated once beforehand, and aren't among this design's timed runs.", "check_against_measurements": {"summary": "This method failed its check. On 45 pairs that would react, changes in the work of adhesion were 1.3 J/m² from those of liquid drops, mostly read at second hand, where 0.45 was allowed and predicting none gives 0.94. Under half of the large changes had the right sign. The drops' works were divided by 0.78, for temperature. A real drop lies on the products of its reaction, while this film lies on the unreacted crystal. The angle was not scored, and the height and any barrier are unchecked.", "properties": {}}, "warnings": ["This face's ending names its highest atoms, or an ionic crystal's highest cation, which needn't make up its whole outer plane.", "The film is perfectly ordered, and none of its elements is let gather at a face. Its contact angle is only formal."], "work_of_adhesion_J_per_m2": 4.19, "work_to_part_J_per_m2": 4.19, "work_to_part_before_sides_relax_J_per_m2": 5.14, "work_to_part_by_PET_MAD_J_per_m2": 3.98, "given_back_as_sides_relax_J_per_m2": {"film": 0.6, "ceramic": 0.35}, "contact_angle_degrees": 57, "metal_surface_energy_J_per_m2": 2.7, "ceramic_surface_energy_mean_of_both_faces_J_per_m2": 3.75, "first_layer_above_highest_ceramic_atom_angstrom": 2.01, "first_layer_to_nearest_ceramic_atom": {"Al–N": {"least_angstrom": 3.05, "mean_angstrom": 3.62, "film_atoms": 4, "film_atoms_near_the_least": 1, "near_means_within_angstrom": 0.35}, "Al–Ta": {"least_angstrom": 2.54, "mean_angstrom": 2.89, "film_atoms": 4, "film_atoms_near_the_least": 2, "near_means_within_angstrom": 0.35}, "Ru–N": {"least_angstrom": 3.27, "mean_angstrom": 3.47, "film_atoms": 4, "film_atoms_near_the_least": 2, "near_means_within_angstrom": 0.35}, "Ru–Ta": {"least_angstrom": 2.39, "mean_angstrom": 2.6, "film_atoms": 4, "film_atoms_near_the_least": 2, "near_means_within_angstrom": 0.35}}, "in_the_top_angstrom_of_a_cell_of_the_bare_face": "1 Ta and 1 N", "area_angstrom2": 51.3, "film_principal_strains": [0.0438, -0.02], "angle_as_laid_between_film_shortest_in_plane_bond_and_face_shortest_repeat_degrees": 33.6, "k_mesh": [4, 3, 1], "crystals": ["TaN is indexed in P-6m2, with a = 2.930 Å, c = 2.880 Å, as DFT relaxed it. It started from the Crystallography Open Database's entry 1538016, which PET-MAD relaxed first.", "RuAl is indexed in Pm-3m, with a = 2.977 Å, as DFT relaxed it. It started from the Crystallography Open Database's entry 1527371, which PET-MAD relaxed first."], "structure_relaxed_by_PET_MAD": {"cell_angstrom": [[-5.214, 2.618, 0.0], [-3.944, -7.855, 0.0], [0.0, 0.0, 27.657]], "elements": ["N", "N", "N", "Ta", "Ta", "Ta", "N", "N", "N", "Ta", "Ta", "Ta", "N", "N", "N", "Ta", "Ta", "Ta", "N", "N", "N", "Ta", "Ta", "Ta", "N", "N", "N", "Ta", "Ta", "Ta", "N", "N", "N", "Ta", "Ta", "Ta", "N", "N", "N", "Ta", "Ta", "Ta", "Al", "Al", "Al", "Al", "Ru", "Ru", "Ru", "Ru", "Al", "Al", "Al", "Al", "Ru", "Ru", "Ru", "Ru", "Al", "Al", "Al", "Al", "Ru", "Ru", "Ru", "Ru", "Al", "Al", "Al", "Al", "Ru", "Ru", "Ru", "Ru"], "positions_angstrom": [[-2.462, -3.681, 5.5], [-1.148, -1.063, 5.5], [-3.777, -6.3, 5.5], [-3.981, -4.558, 6.269], [-2.666, -1.94, 6.269], [-1.351, 0.678, 6.269], [-4.537, -1.0, 6.782], [-3.222, 1.618, 6.782], [-5.852, -3.619, 6.782], [-6.456, -1.676, 7.394], [-5.141, 0.942, 7.394], [-7.77, -4.294, 7.394], [-3.243, -3.289, 8.01], [-1.928, -0.671, 8.01], [-4.557, -5.908, 8.01], [-5.182, -3.955, 8.775], [-3.867, -1.337, 8.775], [-2.552, 1.282, 8.775], [-5.805, -0.364, 9.154], [-4.491, 2.255, 9.154], [-7.12, -2.982, 9.154], [-2.547, -3.639, 10.03], [-1.231, -1.019, 10.03], [-3.857, -6.259, 10.04], [-4.473, -2.677, 10.444], [-3.154, -0.051, 10.445], [-5.772, -5.298, 10.484], [-6.42, -3.342, 11.229], [-5.114, -0.711, 11.215], [-3.785, 1.908, 11.229], [-1.859, -2.345, 11.722], [-4.496, -7.587, 11.731], [-3.174, -4.953, 11.732], [-3.828, -2.992, 12.668], [-2.515, -0.376, 12.665], [-5.13, -5.619, 12.68], [-5.73, -2.029, 12.725], [-4.424, 0.573, 12.725], [-7.04, -4.66, 12.796], [-7.459, -2.778, 13.76], [-6.185, -0.174, 13.72], [-8.807, -5.45, 13.759], [-4.228, -1.152, 15.751], [-6.27, -5.041, 15.782], [-6.928, 0.207, 16.138], [-8.919, -3.716, 15.937], [-6.505, -2.381, 15.92], [-4.598, 1.411, 15.922], [-3.884, -3.771, 15.324], [-1.926, 0.134, 15.332], [-5.238, -3.132, 17.956], [-3.243, 0.838, 17.957], [-7.91, -1.782, 17.943], [-5.924, 2.176, 17.942], [-5.569, -0.48, 18.034], [-7.549, -4.404, 17.946], [-3.036, -1.751, 17.956], [-4.968, -5.699, 17.919], [-4.285, -1.125, 20.052], [-6.257, -5.052, 20.052], [-6.892, 0.184, 20.052], [-8.864, -3.743, 20.052], [-6.574, -2.434, 20.052], [-4.602, 1.494, 20.052], [-3.967, -3.743, 20.052], [-1.995, 0.184, 20.052], [-5.271, -3.088, 22.157], [-3.299, 0.839, 22.157], [-7.878, -1.779, 22.157], [-5.906, 2.148, 22.157], [-5.588, -0.47, 22.157], [-7.56, -4.398, 22.157], [-2.981, -1.779, 22.157], [-4.953, -5.707, 22.157]]}, "structure_relaxed_by_DFT": {"cell_angstrom": [[-5.214, 2.618, 0.0], [-3.944, -7.855, 0.0], [0.0, 0.0, 27.657]], "elements": ["N", "N", "N", "Ta", "Ta", "Ta", "N", "N", "N", "Ta", "Ta", "Ta", "N", "N", "N", "Ta", "Ta", "Ta", "N", "N", "N", "Ta", "Ta", "Ta", "N", "N", "N", "Ta", "Ta", "Ta", "N", "N", "N", "Ta", "Ta", "Ta", "N", "N", "N", "Ta", "Ta", "Ta", "Al", "Al", "Al", "Al", "Ru", "Ru", "Ru", "Ru", "Al", "Al", "Al", "Al", "Ru", "Ru", "Ru", "Ru", "Al", "Al", "Al", "Al", "Ru", "Ru", "Ru", "Ru", "Al", "Al", "Al", "Al", "Ru", "Ru", "Ru", "Ru"], "positions_angstrom": [[-2.462, -3.681, 5.5], [-1.148, -1.063, 5.5], [-3.777, -6.3, 5.5], [-3.981, -4.558, 6.269], [-2.666, -1.94, 6.269], [-1.351, 0.678, 6.269], [-4.537, -1.0, 6.782], [-3.222, 1.618, 6.782], [-5.852, -3.619, 6.782], [-6.456, -1.676, 7.394], [-5.141, 0.942, 7.394], [-7.77, -4.294, 7.394], [-3.243, -3.289, 8.01], [-1.928, -0.671, 8.01], [-4.557, -5.908, 8.01], [-5.182, -3.955, 8.775], [-3.867, -1.337, 8.775], [-2.552, 1.282, 8.775], [-5.805, -0.364, 9.154], [-4.491, 2.255, 9.154], [-7.12, -2.982, 9.154], [-2.547, -3.643, 10.016], [-1.229, -1.017, 10.016], [-3.857, -6.259, 10.023], [-4.472, -2.67, 10.437], [-3.16, -0.055, 10.437], [-5.774, -5.297, 10.472], [-6.417, -3.34, 11.22], [-5.116, -0.709, 11.204], [-3.783, 1.906, 11.219], [-1.868, -2.34, 11.732], [-4.494, -7.586, 11.709], [-3.173, -4.955, 11.709], [-3.832, -3.001, 12.632], [-2.51, -0.37, 12.633], [-5.12, -5.624, 12.666], [-5.726, -2.043, 12.717], [-4.41, 0.578, 12.716], [-7.038, -4.661, 12.801], [-7.478, -2.745, 13.726], [-6.172, -0.178, 13.714], [-8.837, -5.452, 13.725], [-4.201, -1.168, 15.695], [-6.258, -5.051, 15.727], [-6.933, 0.204, 16.108], [-8.93, -3.712, 15.882], [-6.504, -2.389, 15.879], [-4.597, 1.408, 15.878], [-3.88, -3.764, 15.365], [-1.927, 0.128, 15.362], [-5.238, -3.148, 17.921], [-3.232, 0.847, 17.921], [-7.909, -1.78, 17.894], [-5.925, 2.172, 17.895], [-5.555, -0.488, 17.96], [-7.543, -4.407, 17.868], [-3.048, -1.748, 17.915], [-4.964, -5.702, 17.876], [-4.279, -1.128, 19.985], [-6.251, -5.055, 19.985], [-6.886, 0.182, 19.985], [-8.858, -3.746, 19.985], [-6.569, -2.437, 19.986], [-4.597, 1.491, 19.986], [-3.962, -3.746, 19.986], [-1.99, 0.182, 19.986], [-5.265, -3.091, 22.09], [-3.293, 0.836, 22.09], [-7.872, -1.782, 22.09], [-5.9, 2.145, 22.09], [-5.583, -0.473, 22.091], [-7.555, -4.4, 22.091], [-2.976, -1.782, 22.091], [-4.948, -5.71, 22.091]]}, "notes_on_the_results": {"warnings": ["By PET-MAD's energies of known phases, these two would react, by 0.18 eV an atom. This is their contact before any new phase has grown."]}, "run_times": ["search of a film's placings with PET-MAD (74 atoms): 56 s on 16 vCPUs (Intel Xeon).", "r²SCAN+rVV10 relaxation of a slab, 5 runs (32 to 74 atoms): 31 to 179 s each on 16 vCPUs (Intel Xeon)."]}